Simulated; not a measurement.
{"formula": "Cr2V4O13", "space_group": "P2_1/c", "property": "orbital make-up of the electronic states", "method": {"name": "r²SCAN+U (U = 1 eV on Cr and 1 eV on V), with Löwdin's projections of the states", "program": "our DFT code", "known_error": "In our tests on eleven compounds of Cr to Ni, VASP's U, which acts on other orbitals than our DFT code's, gave the d states 1 to 9 points more of the valence edge, in one made the lowest empty state another band's, and moved the d states' centre up by up to 0.4 eV and the anion's p down by up to 0.6 in the five where those were compared, while another choice of orbitals often changes a share by 10 to 60% of itself."}, "notes": ["Our DFT code projects the states on free atoms' orbitals, made orthogonal by Löwdin's method, and our own script averages over energy, so counts and shares are approximate.", "A shell's centre is the mean energy of the middle 80% of its filled states, over all its element's atoms, and its marks are the means around their 10% and 90% points. Its count includes its share of the bonds, so a formally empty shell has one too.", "What a shell has below the lowest energy that is counted, as in the 2s bands of N, O and F, is left out, so its count can be short.", "Energies are from the valence-band top, and states are counted down to −12 eV. A shell may have gaps between its marks, so its centre is a mean and needn't be a level. Weight in a distant band can pull a mark far out, and the centre too.", "The U lowers the filled states of the shell that it acts on and raises the empty ones, so these figures depend on its size.", "The shares of the highest filled and the lowest empty state are means over any states that are degenerate with them. Those within 0.3 eV can differ, since a flatter band nearby can outweigh that state.", "The rest of the states lies in shells that aren't named, such as most elements' outer s, or in no orbital, as between the atoms. Most metals' empty p shells aren't projected on, so their neighbours' counts and shares take in part of that weight.", "The remaining notes are on the crystal's structure and ground state.", "A crystal with this formula and space group has been made, but this one began from another, predicted structure, and needn't have the same arrangement of atoms.", "In our tests on oxides, the gap in r²SCAN with a U missed measured ones by 0.5 eV on average, and was about as often too wide as too narrow.", "r²SCAN+U can choose the wrong magnetic order, or give one to a crystal that really has none."], "caution": "The crystal's structure or ground state is in some doubt; see the notes after the results.", "values": {"filled_shells": {"Cr 3d": {"electrons_per_atom": 4.0, "centre_eV": -2.41, "lower_mark_eV": -5.0, "upper_mark_eV": -0.3}, "V 3d": {"electrons_per_atom": 2.9, "centre_eV": -4.2, "lower_mark_eV": -5.3, "upper_mark_eV": -2.1}, "O 2p": {"electrons_per_atom": 4.8, "centre_eV": -3.32, "lower_mark_eV": -5.1, "upper_mark_eV": -1.4}}, "shares_within_0.3_eV_of_the_valence_band_top_percent": {"Cr 3d": 51, "O 2p": 39, "V 3d": 6, "the rest": 3}, "shares_within_0.3_eV_of_the_conduction_band_bottom_percent": {"V 3d": 69, "O 2p": 17, "Cr 3d": 10, "the rest": 4}, "shares_of_the_highest_filled_state_percent": {"Cr 3d": 50, "O 2p": 42, "V 3d": 5, "the rest": 3}, "shares_of_the_lowest_empty_state_percent": {"V 3d": 74, "O 2p": 15, "Cr 3d": 6, "the rest": 5}}, "structure": {"cell": {"a": 8.318, "b": 9.309, "c": 14.592, "beta": 103.25}, "sites": [["Cr", "4e", 0.0685, 0.0054, 0.244], ["Cr", "4e", 0.4448, 0.4981, 0.7665], ["V", "4e", 0.1096, 0.271, 0.4203], ["V", "4e", 0.2054, 0.2083, 0.656], ["V", "4e", 0.2852, 0.7085, 0.3409], ["V", "4e", 0.4955, 0.7146, 0.579], ["O", "4e", 0.0351, 0.6118, 0.6294], ["O", "4e", 0.0963, 0.1213, 0.3578], ["O", "4e", 0.0938, 0.1111, 0.7136], ["O", "4e", 0.0975, 0.6372, 0.3224], ["O", "4e", 0.0984, 0.2283, 0.5366], ["O", "4e", 0.2463, 0.1201, 0.2076], ["O", "4e", 0.2653, 0.6114, 0.803], ["O", "4e", 0.3048, 0.1498, 0.9239], ["O", "4e", 0.3733, 0.7929, 0.9637], ["O", "4e", 0.3882, 0.1302, 0.6647], ["O", "4e", 0.4204, 0.6111, 0.6513], ["O", "4e", 0.4, 0.6188, 0.2814], ["O", "4e", 0.4804, 0.1184, 0.3803]], "relaxed_in": "r²SCAN+U (U = 1 eV on Cr and 1 eV on V)", "starting_structure": "a calculated one from the Materials Project"}, "ground_state": {"method": "r²SCAN+U", "program": "our DFT code", "energy_above_hull_meV_per_atom": 0, "magnetic_order": "antiferromagnetic"}, "notes_on_the_results": {"notes": ["The remaining notes are on the crystal's structure and ground state.", "The crystal's relaxation moved far from the starting structure."]}, "run_times": {"this_property": ["Our DFT code, r²SCAN+U single point with density of states (76 atoms, 3×3×3 k-mesh, 168-point k-mesh for the density of states, spin-polarised): 61 min on 16 vCPUs (Intel Xeon)."]}}